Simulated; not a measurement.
{"formula": "Hf2Pt2GaSb", "space_group": "I-42d", "property": "Seebeck coefficient against doping and temperature", "of": {"carriers": "electrons"}, "method": {"name": "Boltzmann equation at a constant relaxation time, on r²SCAN's bands with spin–orbit coupling", "program": "The DFT code and BoltzTraP2 26.3.1", "known_error": "In our tests on 18 doped crystals with gaps under 1 eV in r²SCAN, it missed 76 measured coefficients by 24 μV/K in the median, and nine in ten by under 100."}, "notes": ["BoltzTraP2 interpolated the bands from 173 k-points that symmetry leaves distinct, and misses further points near the edges by about 3 meV.", "In an intermetallic compound of a transition metal, HSE06 can make the gap far too wide.", "Each mass is that of one parabolic band with as many electrons and the same conductivity or Seebeck coefficient. Those are of the electrons alone, and count the undoped crystal's own among them.", "The values without an axis are for grains of all orientations side by side.", "While one sign of carrier conducts, the coefficient depends on how the relaxation time changes with energy, and not on its length. The second set of values has scattering in proportion to the density of states, which in doped crystals missed measurements by more, nearly always falling short, and sometimes had the wrong sign.", "Doping only moves the Fermi level in the static crystal's bands, which is crude at 10²¹ per cm³. Phonon drag and polarons are left out, and whether the crystal can be so doped or so heated isn't calculated.", "The remaining notes are on the crystal's structure and ground state.", "In an intermetallic compound, boride, carbide or silicide of a transition metal, the gap in r²SCAN can be too wide as well as too narrow.", "With spin–orbit coupling a gap in r²SCAN is usually too narrow, so it needn't be nearer the real one than the gap without."], "caution": "Some of these results are doubtful; see the notes after them.", "values": {"net_doping_per_cm3": [1e+18, 1e+19, 1e+20, 1e+21], "seebeck_coefficient_microvolt_per_K": {"300 K": [-534, -341, -181, -56], "600 K": [-659, -462, -271, -107], "900 K": [-510, -518, -326, -148]}, "seebeck_coefficient_with_scattering_by_density_of_states_microvolt_per_K": {"300 K": [-432, -238, -83, -33], "600 K": [-558, -362, -182, -66], "900 K": [-413, -433, -246, -96]}, "seebeck_coefficient_by_axis_microvolt_per_K": {"a": {"300 K": [-528, -334, -176, -63], "600 K": [-661, -464, -275, -115], "900 K": [-523, -524, -332, -155]}, "c": {"300 K": [-551, -358, -193, -39], "600 K": [-656, -458, -264, -87], "900 K": [-476, -503, -310, -129]}}, "conductivity_over_relaxation_time_1e18_per_ohm_m_s": {"300 K": [0.03, 0.3, 2.9, 26], "600 K": [0.028, 0.28, 2.7, 24], "900 K": [0.034, 0.26, 2.5, 23]}, "conductivity_over_relaxation_time_by_axis_1e18_per_ohm_m_s": {"a": {"300 K": [0.032, 0.32, 3.0, 27], "600 K": [0.029, 0.29, 2.9, 27], "900 K": [0.036, 0.28, 2.7, 26]}, "c": {"300 K": [0.025, 0.25, 2.7, 22], "600 K": [0.025, 0.25, 2.5, 20], "900 K": [0.03, 0.22, 2.2, 18]}}, "undoped_seebeck_coefficient_microvolt_per_K": {"600 K": 34, "900 K": -10}, "undoped_seebeck_coefficient_with_scattering_by_density_of_states_microvolt_per_K": {"600 K": 58, "900 K": 62}, "undoped_seebeck_coefficient_by_axis_microvolt_per_K": {"a": {"600 K": 16, "900 K": -32}, "c": {"600 K": 73, "900 K": 40}}, "undoped_conductivity_over_relaxation_time_1e18_per_ohm_m_s": {"600 K": 0.00048, "900 K": 0.023}, "undoped_conductivity_over_relaxation_time_by_axis_1e18_per_ohm_m_s": {"a": {"600 K": 0.0005, "900 K": 0.024}, "c": {"600 K": 0.00045, "900 K": 0.021}}, "undoped_carriers_of_each_sign_per_cm3": {"600 K": 8300000000000000.0, "900 K": 4.4e+17}, "fermi_level_above_the_conduction_band_bottom_eV": {"300 K": [-0.09, -0.02, 0.05, 0.2], "600 K": [-0.25, -0.13, 0.0, 0.19], "900 K": [-0.42, -0.25, -0.07, 0.16]}, "conductivity_mass_in_electron_masses": {"300 K": [0.94, 0.94, 0.96, 1.1], "600 K": [1.0, 1.0, 1.0, 1.2], "900 K": [1.1, 1.1, 1.1, 1.2]}, "seebeck_mass_in_electron_masses": {"300 K": [1.4, 1.4, 1.7, 1.9], "600 K": [1.8, 1.8, 1.9, 2.0], "900 K": [1.9, 1.9, 1.9, 2.0]}, "highest_power_factor_over_relaxation_time_1e10_W_per_m_K2_s": {"300 K": 12, "600 K": 30, "900 K": 51}, "doping_at_that_power_factor_per_cm3": {"300 K": 3e+20, "600 K": 6e+20, "900 K": 1e+21}, "seebeck_coefficient_at_that_power_factor_microvolt_per_K": {"300 K": -120, "600 K": -144, "900 K": -148}, "gap_of_these_bands_eV": 1.0}, "structure": {"cell": {"a": 6.26, "c": 12.493}, "sites": [["Hf", "8c", 0, 0, 0.2443], ["Pt", "8d", 0.245, 0.25, 0.125], ["Ga", "4a", 0, 0, 0], ["Sb", "4b", 0, 0, 0.5]], "relaxed_in": "r²SCAN", "starting_structure": "a calculated one from the Open Quantum Materials Database"}, "ground_state": {"method": "r²SCAN", "program": "dft", "energy_above_hull_meV_per_atom": 0, "magnetic_order": "none"}, "notes_on_the_results": {"notes": ["The undoped crystal's own electrons and holes change the coefficient by 10 μV/K or more up to 10¹⁸ per cm³ at 900 K, and the second set's often at heavier doping and lower temperature too. Those values hang on the gap, and on giving electrons and holes the same relaxation time. HSE06 gives these bands a gap of 1.20 eV.", "The bands have a gap of 1.00 eV, against a gap of 1.11 eV without spin–orbit coupling.", "Within 0.3 eV of their bottom, the conduction bands have minima at Γ (one valley) and at the zone-boundary point k = (0, 0, 1) (one valley, shared by 2 bands, 0.07 eV higher). Here k is in the reciprocal axes of the conventional cell. Valleys with a barrier of under 15 meV between them count as one.", "The undoped values hang on the gap, and the coefficient above all on the assumption that electrons and holes have the same relaxation time. At 900 K the two sets disagree even in its sign, so the bands alone don't settle it. At 600 K they hold only for a perfect crystal, since a real one's defects can outnumber so few carriers. At 300 K the gap is too wide for the sums to give them.", "The highest power factor is sought among the dopings of 10¹⁷ to 10²¹ per cm³ that give the coefficient the carriers' own sign, and leave the Fermi level within 0.5 eV of the gap. At 900 K it is still rising at one of those limits."]}, "run_times": {"this_property": ["r²SCAN+SOC single point with band energies, 3 runs (12 atoms, 36 k-points): from 39 s (bands at 20 k-points) to 1.9 min (bands at 86 k-points) on 16 vCPUs (Intel Xeon), summing to 4.1 min.", "BoltzTraP2, band interpolation and Boltzmann transport (12 atoms, 22 bands, 173 irreducible k-points): 6 s on 4 vCPUs (Intel Xeon).", "BoltzTraP2, band interpolation and search for valleys (12 atoms, 22 bands, 173 irreducible k-points): 2 s on 4 vCPUs (Intel Xeon).", "Together these used 66 vCPU-minutes."]}}